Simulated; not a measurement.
{"material": "amorphous Si₀.₉Ge₀.₁O₂ on InGaAs₂", "family": "amorphous insulators on silicon, germanium and other cubic channels", "design": {"channel": "InGaAs2", "host": "Si", "guest": "Ge", "share": 0.1, "nitrogen": 0}, "what": "one cell of amorphous Si₀.₉Ge₀.₁O₂", "formula": "Ge4O78Si35", "method": "Quenched from the melt with the learned potential PET-MAD, which also gave the vibrations, and relaxed with its cell in r²SCAN (our DFT code). The gap with vibrations is from one snapshot, so its difference from the gap at rest is noisy. A gap is at Γ. It passes over one filled level for every 20 anions, and up to as many empty ones that are spread over fewer than ten atoms. The optical permittivity is from r²SCAN in VASP.", "check_against_measurements": {"summary": "This method failed its check, against internal photoemission from one group on 12 channels and photoemission from seven groups on silicon. Between channels, a change in the insulator's conduction edge over the channel's valence edge was 0.68 eV off (root mean square), where 0.5 was allowed and predicting no change gives 0.70. A change of insulator was 0.69 eV off for electrons, against 0.64, and 0.87 for holes, against 0.92. Without silica, both were about twice as far off as predicting no change. Against internal photoemission, the conduction edges of insulators other than silica lay 0.5 eV too low on silicon, on average, and 0.5 eV too high on germanium. Barriers for holes were 0.7 eV too high on average, and Al₂O₃'s and HfO₂'s on silicon 0.9 to 2.3 eV too high. Nine of the alloy channels weren't compared, SiGe among them. The channel's gap, which the barrier for electrons subtracts, is unchecked, as are the density, the permittivity and the bonds.", "properties": {}}, "caveats": ["By our own rule, a cell is partly crystallised if its cations' strongest Bragg peak is over half a perfect crystal's. Glassy ones have 0.15 to 0.4 of it, and some lie between.", "The hybrid's gaps of these glasses can miss those of real films by about 2 eV either way. Silica's is 9.9 eV against a measured 8.9 (Afanas'ev and Stesmans, 2000)."], "quench_ps": 13.8, "partly_crystallised": false, "density_g_cm3": 2.525, "optical_permittivity_zz": 2.239, "gap_ev": {"r2scan": 5.64, "hse06": 6.862, "dielectric_dependent_pbe0": 9.797, "dielectric_dependent_pbe0_with_vibrations": 9.181}, "cations": {"Ge": {"anions_around": 4.0, "median_bond_angstrom": 1.745}, "Si": {"anions_around": 4.0, "median_bond_angstrom": 1.623}}, "largest_force_left_ev_angstrom": 0.022, "structure_from_learned_potential": {"lattice_angstrom": [[11.812, 0.0, 0.0], [0.0, 11.812, 0.0], [0.0, 0.0, 11.812]], "sites_fractional": [["O", 0.3698, 0.43, 0.3583], ["O", 0.2294, 0.7351, 0.8863], ["O", 0.7908, 0.4494, 0.86], ["O", 0.1605, 0.4395, 0.4173], ["Si", 0.1277, 0.573, 0.4273], ["O", 0.5754, 0.1116, 0.7278], ["O", 0.2252, 0.1536, 0.7925], ["Si", 0.1399, 0.175, 0.4679], ["Si", 0.9933, 0.2577, 0.013], ["Si", 0.3483, 0.5863, 0.5635], ["O", 0.1405, 0.8667, 0.6652], ["Si", 0.7652, 0.6755, 0.6291], ["Si", 0.1228, 0.9047, 0.1595], ["O", 0.5913, 0.5307, 0.7996], ["Si", 0.9077, 0.8061, 0.4607], ["O", 0.4387, 0.6468, 0.475], ["Si", 0.8803, 0.4986, 0.4843], ["Si", 0.6552, 0.6528, 0.0882], ["Si", 0.4083, 0.5741, 0.0505], ["Si", 0.8371, 0.6113, 0.2766], ["O", 0.786, 0.5577, 0.564], ["O", 0.8733, 0.1759, 0.6295], ["O", 0.0863, 0.1637, 0.9749], ["O", 0.6371, 0.7238, 0.6084], ["Si", 0.1392, 0.9083, 0.5348], ["Si", 0.1128, 0.106, 0.8547], ["O", 0.5387, 0.583, 0.0888], ["O", 0.5699, 0.9747, 0.2096], ["O", 0.3874, 0.8306, 0.308], ["O", 0.3804, 0.0951, 0.1207], ["O", 0.3987, 0.5381, 0.9162], ["Ge", 0.077, 0.4192, 0.8271], ["O", 0.2615, 0.2462, 0.4638], ["O", 0.1303, 0.6326, 0.3], ["O", 0.1139, 0.9702, 0.859], ["O", 0.871, 0.7199, 0.3579], ["Si", 0.4694, 0.5955, 0.8108], ["Si", 0.4099, 0.1833, 0.0204], ["O", 0.9003, 0.0801, 0.2761], ["O", 0.6757, 0.9353, 0.6487], ["O", 0.603, 0.7681, 0.316], ["O", 0.8533, 0.9296, 0.4388], ["O", 0.0423, 0.8323, 0.4717], ["O", 0.2166, 0.8795, 0.0628], ["O", 0.2999, 0.0484, 0.3236], ["Si", 0.4956, 0.8509, 0.8445], ["O", 0.7196, 0.6259, 0.9716], ["O", 0.7821, 0.0617, 0.7992], ["O", 0.1285, 0.0459, 0.5173], ["O", 0.6082, 0.929, 0.8629], ["O", 0.305, 0.2536, 0.9672], ["O", 0.0804, 0.034, 0.1601], ["Si", 0.293, 0.2684, 0.8303], ["Si", 0.0527, 0.8853, 0.769], ["O", 0.6377, 0.2724, 0.8609], ["O", 0.2628, 0.8841, 0.4803], ["O", 0.0213, 0.7727, 0.8419], ["O", 0.1761, 0.8775, 0.281], ["O", 0.2162, 0.3763, 0.7976], ["O", 0.4206, 0.2757, 0.7759], ["O", 0.5123, 0.7163, 0.8628], ["Ge", 0.4828, 0.7684, 0.4018], ["Si", 0.8971, 0.0802, 0.7268], ["O", 0.0891, 0.1758, 0.3403], ["Ge", 0.7505, 0.3302, 0.9362], ["O", 0.7704, 0.9, 0.2362], ["O", 0.89, 0.3693, 0.5242], ["O", 0.6989, 0.069, 0.3638], ["O", 0.0829, 0.5655, 0.8217], ["O", 0.3951, 0.6078, 0.694], ["O", 0.4899, 0.1488, 0.3181], ["O", 0.0009, 0.5693, 0.4839], ["O", 0.9836, 0.3684, 0.7241], ["O", 0.725, 0.6197, 0.2009], ["Si", 0.1048, 0.6763, 0.8989], ["Si", 0.661, 0.0098, 0.7628], ["Si", 0.2813, 0.3831, 0.452], ["Si", 0.6409, 0.8568, 0.2154], ["O", 0.3504, 0.6985, 0.0664], ["O", 0.3913, 0.882, 0.9279], ["Si", 0.5756, 0.8476, 0.6151], ["Si", 0.7171, 0.5656, 0.8489], ["O", 0.4972, 0.2818, 0.0571], ["Si", 0.2868, 0.9128, 0.3487], ["O", 0.8594, 0.7619, 0.5809], ["Si", 0.3702, 0.1404, 0.2513], ["O", 0.3349, 0.448, 0.5618], ["O", 0.3561, 0.478, 0.1352], ["O", 0.0016, 0.1444, 0.7861], ["Si", 0.5289, 0.2007, 0.8196], ["Si", 0.6038, 0.3077, 0.139], ["O", 0.7001, 0.3745, 0.0693], ["Si", 0.4009, 0.3907, 0.2328], ["O", 0.0367, 0.3797, 0.9649], ["O", 0.6565, 0.1881, 0.1817], ["O", 0.8649, 0.2404, 0.9626], ["O", 0.9925, 0.2413, 0.1496], ["O", 0.5396, 0.3806, 0.2355], ["O", 0.5172, 0.8762, 0.4963], ["O", 0.222, 0.6287, 0.5157], ["Si", 0.0172, 0.1335, 0.2319], ["O", 0.9454, 0.9513, 0.7092], ["O", 0.476, 0.12, 0.9191], ["O", 0.4741, 0.8594, 0.7082], ["Si", 0.2981, 0.7994, 0.9874], ["O", 0.0219, 0.8113, 0.1545], ["Si", 0.6047, 0.0947, 0.2689], ["Ge", 0.0562, 0.6672, 0.1721], ["O", 0.0709, 0.2499, 0.5576], ["O", 0.7791, 0.6522, 0.7629], ["O", 0.33, 0.2701, 0.2274], ["Si", 0.8092, 0.9949, 0.3288], ["O", 0.8294, 0.501, 0.3571], ["O", 0.0995, 0.6376, 0.0323], ["O", 0.9347, 0.5889, 0.1835], ["O", 0.6315, 0.7885, 0.0973], ["Si", 0.9543, 0.2893, 0.6142]]}, "structure_after_r2scan": {"lattice_angstrom": [[11.963, -0.315, -0.163], [-0.315, 11.785, 0.321], [-0.163, 0.321, 11.78]], "sites_fractional": [["O", 0.3782, 0.4278, 0.3648], ["O", 0.2197, 0.7403, 0.8917], ["O", 0.7888, 0.4604, 0.8657], ["O", 0.1666, 0.4412, 0.4141], ["Si", 0.1281, 0.5701, 0.4261], ["O", 0.5734, 0.1169, 0.734], ["O", 0.221, 0.1476, 0.7943], ["Si", 0.1371, 0.1761, 0.4687], ["Si", 0.9948, 0.2561, 0.0068], ["Si", 0.3459, 0.5876, 0.5682], ["O", 0.1277, 0.868, 0.6754], ["Si", 0.7694, 0.6771, 0.6283], ["Si", 0.1345, 0.9036, 0.1562], ["O", 0.5863, 0.5337, 0.8085], ["Si", 0.9123, 0.81, 0.4583], ["O", 0.4379, 0.6513, 0.4821], ["Si", 0.8753, 0.5008, 0.4879], ["Si", 0.6525, 0.6619, 0.0843], ["Si", 0.4069, 0.574, 0.0528], ["Si", 0.8343, 0.6205, 0.2774], ["O", 0.7915, 0.5584, 0.5722], ["O", 0.8676, 0.1686, 0.6214], ["O", 0.0739, 0.1591, 0.9662], ["O", 0.6479, 0.7321, 0.6009], ["Si", 0.1383, 0.9113, 0.5441], ["Si", 0.1056, 0.1007, 0.8528], ["O", 0.5379, 0.5851, 0.0882], ["O", 0.5703, 0.9747, 0.2035], ["O", 0.3793, 0.8351, 0.3193], ["O", 0.3826, 0.0967, 0.1297], ["O", 0.3929, 0.5345, 0.9214], ["Ge", 0.0861, 0.416, 0.8152], ["O", 0.2582, 0.2491, 0.4739], ["O", 0.1297, 0.6326, 0.2972], ["O", 0.0981, 0.9639, 0.8674], ["O", 0.8773, 0.7264, 0.3559], ["Si", 0.4666, 0.5936, 0.8169], ["Si", 0.4112, 0.1848, 0.0237], ["O", 0.9099, 0.0696, 0.2592], ["O", 0.676, 0.9492, 0.6499], ["O", 0.5888, 0.7639, 0.3063], ["O", 0.8558, 0.9301, 0.4343], ["O", 0.0447, 0.8394, 0.4711], ["O", 0.2324, 0.8818, 0.0671], ["O", 0.2995, 0.0474, 0.3344], ["Si", 0.4948, 0.8477, 0.8391], ["O", 0.7178, 0.6351, 0.9725], ["O", 0.7828, 0.0648, 0.803], ["O", 0.1311, 0.0488, 0.5289], ["O", 0.6056, 0.9297, 0.8624], ["O", 0.3042, 0.2451, 0.9656], ["O", 0.0949, 0.0327, 0.1569], ["Si", 0.2931, 0.2634, 0.8278], ["Si", 0.0389, 0.8793, 0.7753], ["O", 0.6387, 0.2753, 0.8649], ["O", 0.2582, 0.8849, 0.4935], ["O", 0.0111, 0.7588, 0.8445], ["O", 0.1757, 0.873, 0.2843], ["O", 0.2207, 0.3717, 0.7901], ["O", 0.42, 0.2716, 0.7766], ["O", 0.5107, 0.7144, 0.8678], ["Ge", 0.483, 0.7732, 0.4022], ["Si", 0.8919, 0.0735, 0.7236], ["O", 0.0971, 0.167, 0.3371], ["Ge", 0.7505, 0.3354, 0.9423], ["O", 0.7649, 0.8975, 0.2326], ["O", 0.8787, 0.3685, 0.524], ["O", 0.7104, 0.0681, 0.3523], ["O", 0.0947, 0.5634, 0.815], ["O", 0.3918, 0.6073, 0.6993], ["O", 0.4985, 0.1347, 0.3243], ["O", 0.0031, 0.5616, 0.481], ["O", 0.9909, 0.3635, 0.7128], ["O", 0.7243, 0.6365, 0.1997], ["Si", 0.1005, 0.6682, 0.8992], ["Si", 0.6595, 0.017, 0.7643], ["Si", 0.2836, 0.386, 0.4555], ["Si", 0.6351, 0.8571, 0.2075], ["O", 0.3514, 0.6962, 0.065], ["O", 0.3915, 0.8791, 0.9152], ["Si", 0.5853, 0.8513, 0.6112], ["Si", 0.7137, 0.5718, 0.8542], ["O", 0.4928, 0.2928, 0.0552], ["Si", 0.2821, 0.9108, 0.36], ["O", 0.8691, 0.7615, 0.5806], ["Si", 0.3769, 0.136, 0.26], ["O", 0.3344, 0.4493, 0.5663], ["O", 0.3567, 0.476, 0.1425], ["O", 0.0034, 0.1392, 0.7712], ["Si", 0.5287, 0.2012, 0.8242], ["Si", 0.6005, 0.3155, 0.1384], ["O", 0.7, 0.3834, 0.0695], ["Si", 0.4066, 0.3894, 0.2411], ["O", 0.0453, 0.3767, 0.9535], ["O", 0.6492, 0.1933, 0.1763], ["O", 0.8618, 0.2467, 0.9674], ["O", 0.0083, 0.2388, 0.1434], ["O", 0.5431, 0.3808, 0.2377], ["O", 0.5312, 0.882, 0.488], ["O", 0.2215, 0.6268, 0.5169], ["Si", 0.0301, 0.1262, 0.2248], ["O", 0.931, 0.943, 0.7162], ["O", 0.4779, 0.1214, 0.9301], ["O", 0.4825, 0.8515, 0.7], ["Si", 0.2989, 0.8008, 0.9873], ["O", 0.033, 0.8088, 0.1383], ["Si", 0.6072, 0.0917, 0.2655], ["Ge", 0.0544, 0.6634, 0.1676], ["O", 0.0582, 0.25, 0.54], ["O", 0.7761, 0.6594, 0.7642], ["O", 0.339, 0.265, 0.2396], ["Si", 0.8125, 0.9927, 0.3189], ["O", 0.8155, 0.5109, 0.3634], ["O", 0.0908, 0.622, 0.0325], ["O", 0.9274, 0.5926, 0.1881], ["O", 0.625, 0.7957, 0.088], ["Si", 0.9509, 0.2848, 0.6058]]}, "run_times": ["r²SCAN and HSE06 on the channel's crystal in our DFT code (8 atoms): 279 s on 16 vCPUs (AMD EPYC).", "melt, quench and vibrations of the glass with PET-MAD, 6 runs (117 atoms): 914 to 1,904 s each on 4 vCPUs (AMD EPYC, Intel Xeon).", "r²SCAN relaxation of the glass in our DFT code, 6 runs (117 atoms): 102 to 720 s each on 16 vCPUs (AMD EPYC, Intel Xeon).", "levels of the glass in our DFT code, once with HSE06 and twice with dielectric-dependent PBE0, 6 runs (117 atoms): 226 to 558 s each on 16 vCPUs (AMD EPYC, Intel Xeon).", "melt and quench of the insulator on the channel with PET-MAD, 10 runs (259 atoms): 670 to 1,836 s each on 16 vCPUs (AMD EPYC, Intel Xeon).", "r²SCAN relaxation of the stack in our DFT code, 10 runs (259 atoms): 249 to 526 s each on 16 vCPUs (AMD EPYC, Intel Xeon)."]}